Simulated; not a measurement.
{"formula": "BaCu2S2", "space_group": "I4/mmm", "property": "relaxed structure and formation energy", "method": {"name": "r²SCAN", "program": "dft", "known_error": "On compounds other than oxides and halides in our tests, it missed measured formation enthalpies by 0.06 eV per atom and volumes by 1.6% on average. Its competing phases and elements may have used any of our builds. Put on one zero, their energies agreed within 0.13 meV per atom in nine of ten, but about one magnetic run in fifty ended in another state."}, "notes": ["A learned potential took the relaxation's first steps, and DFT finished it. No distortion of lower symmetry was looked for, except any that an order of spins or orbitals brings, so the crystal may be unstable against one.", "The hull is built from a list of measured and predicted phases of these elements, in the same method. Most of those were relaxed by a learned potential and then loosely by DFT, which in a few left the potential's cell as it was.", "In our tests the cohesive energies of 22 transition metals missed by 0.4 eV per atom on average, and a compound carries its elements' errors in proportion.", "The formation energy is relative to bcc Ba, fcc Cu and orthorhombic S₈.", "A real form can lie above another if it is made at high pressure or temperature. DFT can also misrank two forms, as r²SCAN puts rutile above anatase, and hcp Co above bcc.", "r²SCAN puts Cu's and Ag's filled d levels too high, so such a compound's gap is typically 0.6 to 1.1 eV too narrow, and can close."], "values": {"formation_energy_eV_per_atom": -1.111, "energy_above_hull_meV_per_atom": 19, "cohesive_energy_eV_per_atom": 4.26, "band_gap_eV": 0.74, "gap_is_direct": true, "least_direct_gap_eV": 0.74, "density_g_per_cm3": 5.71, "volume_Å3_per_atom": 19.11, "magnetic_order": "none", "dimensions_of_bonding": 3, "is_polar": false, "nearest_neighbours_Å": {"Cu–S": 2.39, "Ba–S": 3.27}, "neighbours": {"Ba": "8 S at 3.27 Å [BaS₈ cube]", "Cu": "4 S at 2.39 Å and 4 Cu at 2.75 Å [CuS₄ tetrahedron]", "S": "4 Cu at 2.39 Å and 4 Ba at 3.27 Å"}, "shortest_distances_of_other_pairs_Å": {"Ba–Cu": 3.71, "Ba–Ba": 3.89}, "lowest_mixture_of_other_formulas": [{"formula": "BaCu3S3", "space_group": "Pm-3n", "share_of_atoms": 0.7, "formation_energy_eV_per_atom": -0.911, "structure_is_from": "Alexandria"}, {"formula": "BaS", "space_group": "Fm-3m", "share_of_atoms": 0.2, "formation_energy_eV_per_atom": -2.428, "structure_is_from": "the Materials Project"}, {"formula": "Cu", "share_of_atoms": 0.1}], "energy_above_that_mixture_meV_per_atom": 12}, "measured": ["Measured on BaCu2S2 (phase not stated): band gap 2.3 eV.", "Measured on BaCu2S2 (α, Pnma): band gap 2.3 eV.", "Measured on BaCu2S2 (Pnma): volume 19.67 Å³/atom (diffraction).", "Measured on BaCu2S2 (Pnma): volume 19.51 Å³/atom (diffraction)."], "structure": {"cell": {"a": 3.888, "c": 12.639}, "sites": [["Ba", "2a", 0, 0, 0], ["Cu", "4d", 0, 0.5, 0.25], ["S", "4e", 0, 0, 0.3599]], "relaxed_in": "r²SCAN", "before_relaxation": {"source": "a calculated one from the Materials Project", "space_group": "I4/mmm", "cell": {"a": 3.902, "c": 12.65}, "sites": [["Ba", "2a", 0, 0, 0], ["Cu", "4d", 0, 0.5, 0.25], ["S", "4e", 0, 0, 0.359]]}}, "notes_on_the_results": {"notes": ["Through its 8 S, Ba shares faces with 4 Ba, edges with 4 Ba and 8 Cu, and corners with 16 Cu. Through its 4 S, Cu shares edges with 4 Ba and 4 Cu, and corners with 8 Ba and 4 Cu (Cu–S–Cu 109°).", "The crystal lies 19 meV per atom above another structure of this formula, one from our own calculations in space group P2_1/c. That structure has a formation energy of −1.130 eV per atom and 21.3 Å³ per atom, and is listed with 20 atoms in its primitive cell. On its own mesh of k-points, that structure's gap is 1.4 eV in r²SCAN.", "Another structure of this formula, a measured one (COD 1521193) in space group Pnma, lies 9 meV per atom below the crystal.", "The relaxed crystal is itself among the listed phases, one from the Materials Project, and the Materials Project or the COD lists a sample in its space group.", "No moments survive from a start with parallel spins.", "The band gap is direct, at Γ."]}, "run_times": {"relaxation_and_ground_state": ["r²SCAN single point, 3 runs (5 atoms): from 6 s (400 k-points) to 9 s (100 k-points, spin-polarised) on 4 vCPUs (AMD EPYC), summing to 22 s.", "r²SCAN relaxation (5 atoms, 243 k-points, 5 steps): 11 s on 4 vCPUs (AMD EPYC).", "r²SCAN single point with band energies, 2 runs (5 atoms, 243 k-points): 4 s (bands at 3 k-points) and 6 s (bands at 128 k-points) on 4 vCPUs (AMD EPYC).", "Together these used 2.9 vCPU-minutes."]}}